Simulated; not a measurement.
{"formula": "CuAu6Sn", "space_group": "C2/m", "property": "Mössbauer parameters", "of": {"nucleus": "119Sn"}, "method": {"name": "r²SCAN", "program": "dft", "known_error": "In our tests its isomer shifts missed 27 measured ones by 0.12 mm/s on average, and its splittings were typically a quarter off, and too large for tin(II)."}, "notes": ["The parameters are for atoms at rest. Velocities are for the γ ray of 23.87 keV. The splitting has the sign of eQVzz, for the excited level's tabulated quadrupole moment Q of −132 mb (Stone, IAEA, INDC(NDS)-0833, 2021).", "The isomer shift is against CaSnO₃ or SnO₂, from the density at the nucleus by a straight line that is fitted to the measured shifts of 27 sites. How well it ranks similar crystals hasn't been tested.", "Spin–orbit coupling is left out, which can move the gradients at and beside Au and Sn. In our tests it moved some heavy elements' by next to nothing, and Bi's in Bi₂Se₃ by over half."], "values": {"sites": {"Sn": {"isomer_shift_mm_per_s": 2.25, "quadrupole_splitting_mm_per_s": 0.88, "Vzz_1e21_V_per_m2": -10.5, "asymmetry": 0.24, "Vzz_axis": "at 15° to its shortest bond (to Au)"}}}, "structure": {"cell": {"a": 5.653, "b": 9.591, "c": 5.212, "beta": 94.41}, "sites": [["Cu", "2a", 0, 0, 0], ["Au", "4i", 0.2465, 0, 0.4464], ["Au", "8j", 0.1163, 0.2286, 0.7542], ["Sn", "2b", 0, 0.5, 0]], "relaxed_in": "r²SCAN", "starting_structure": "a calculated one from the Alexandria database"}, "ground_state": {"method": "r²SCAN", "program": "dft", "energy_above_hull_meV_per_atom": 65, "magnetic_order": "none"}, "notes_on_the_results": {"notes": ["By Löwdin's projections, Sn's valence shell holds 1.69 s and 2.97 p electrons, of which the p orbital along the axis of Vzz holds 1.03 electrons, and the two across it 0.97 each on average. These counts move charge from anions to cations, so they compare only between sites with like neighbours, and to about 0.03 electron. In our tests an imbalance of under 0.2 electron followed the gradient poorly. In a few test crystals an s electron was worth about +3.6 mm/s of shift, and a p electron −0.4."]}, "run_times": {"this_property": ["r²SCAN single point with electric field gradients, 2 runs (8 atoms): 24 s (1,452 k-points) and 39 s (2,880 k-points) on 16 vCPUs (AMD EPYC).", "r²SCAN single point (8 atoms, 672 k-points): 18 s on 16 vCPUs (AMD EPYC).", "Together these used 22 vCPU-minutes."]}}